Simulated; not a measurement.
{"formula": "HfZr2Ni4Bi2Sb2", "space_group": "I-42m", "property": "band gap", "method": {"name": "HSE06, without phonons or spin–orbit coupling, but for the values that name the coupling", "program": "dft", "known_error": "In our tests on eight compounds of Cr, Fe, Co or Ni without moments, HSE06's gap was always wider than the measured one, by 0.5 to 2.3 eV, about as much as it lay above plain r²SCAN's."}, "notes": ["HSE06's band edges were sought on its k-mesh, at points where the ground state's bands lie at or near their edges, and where its own levels pointed to a narrower gap. So a place that symmetry doesn't fix is usually taken from those bands, and is only rough.", "The change that spin–orbit coupling makes to the gap is from HSE06 made self-consistent with it.", "Coordinates of k are in the reciprocal axes of the conventional cell."], "values": {"band_gap_eV": 0.52, "gap_type": "indirect", "valence_top_at": "zone-boundary point k = (0.5, 0.5, 0)", "conduction_bottom_at": "zone-boundary point k = (0, 0, 1)", "least_direct_gap_eV": 1.38, "least_direct_gap_at": "near k = (0.07, 0.07, 0)", "band_gap_with_spin_orbit_eV": 0.52, "least_direct_gap_with_spin_orbit_eV": 1.3}, "structure": {"cell": {"a": 6.109, "c": 12.193}, "sites": [["Hf", "2a", 0, 0, 0], ["Zr", "4d", 0, 0.5, 0.25], ["Ni", "8i", 0.2371, 0.2371, 0.1327], ["Bi", "4c", 0, 0.5, 0], ["Sb", "4e", 0, 0, 0.2616]], "relaxed_in": "r²SCAN", "starting_structure": "a calculated one from the Open Quantum Materials Database"}, "ground_state": {"method": "r²SCAN", "program": "dft", "energy_above_hull_meV_per_atom": 0, "band_gap_eV": 0.5, "band_gap_with_spin_orbit_eV": 0.49, "magnetic_order": "none"}, "run_times": {"this_property": ["HSE06 single point with band energies, 2 runs (11 atoms): 20 s (16 k-points, bands at 1 k-point) and 74 s (75 k-points, bands at 8 k-points) on 16 vCPUs (AMD EPYC).", "HSE06+SOC single point with band energies (11 atoms, 16 k-points, bands at 1 k-point): 3.9 min on 16 vCPUs (AMD EPYC).", "Together these used 87 vCPU-minutes."]}}